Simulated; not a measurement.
{"formula": "BaEuAg2S2F2", "space_group": "P4mm", "property": "band gap", "method": {"name": "HSE06, without phonons or spin–orbit coupling", "program": "our DFT code", "known_error": "In our tests on three rock-salt chalcogenides of divalent europium, HSE06's gap was 1 to 1.5 eV narrower than the measured one, and we have no test on its other compounds."}, "notes": ["The least direct gap is taken within one spin.", "With divalent europium this gap depends on the code: VASP's is usually about 0.3 eV narrower than our DFT code's.", "HSE06 with spin–orbit coupling isn't set up here for magnets.", "The remaining notes are on the crystal's structure and ground state.", "r²SCAN can make the volume of a compound of divalent Eu 5% too small.", "r²SCAN can choose the wrong magnetic order in a metal."], "caution": "The crystal's structure or ground state is in some doubt; see the notes after the results.", "structure": {"cell": {"a": 4.129, "c": 9.26}, "sites": [["Ag", "2c", 0.5, 0, 0], ["Ba", "1a", 0, 0, 0.347], ["Eu", "1b", 0.5, 0.5, 0.6735], ["S", "1a", 0, 0, 0.8143], ["S", "1b", 0.5, 0.5, 0.1889], ["F", "2c", 0.5, 0, 0.5241]], "relaxed_in": "r²SCAN", "starting_structure": "a calculated one from the Open Quantum Materials Database"}, "values": {"band_gap_eV": 1.23, "gap_type": "indirect, but nearly direct", "valence_top_at": "A", "conduction_bottom_at": "Γ", "least_direct_gap_eV": 1.26, "least_direct_gap_at": "Γ", "band_gap_with_spin_orbit_eV": null}, "ground_state": {"method": "r²SCAN", "program": "our DFT code", "energy_above_hull_meV_per_atom": 38, "band_gap_eV": 0.0, "magnetic_order": "ferromagnetic", "kind_of_order_is_decided_in_this_method": false}, "notes_on_the_results": {"notes": ["Both edges belong to the majority spin.", "The structure was relaxed as a metal's, since r²SCAN leaves it no gap.", "The remaining notes are on the crystal's structure and ground state.", "The magnetic order is undecided, since the lowest states are too close to rank with confidence.", "r²SCAN puts europium's filled 4f states too high, which often closes a gap, and then makes its magnetic order unreliable. In that functional the crystal's electrons nearly fill whole bands, so the real one may well be a semiconductor."]}, "run_times": {"this_property": ["Our DFT code, HSE06 single point with band energies (8 atoms, 147 k-points, bands at 5 k-points, spin-polarised): 25 s on 16 vCPUs (AMD EPYC)."]}}